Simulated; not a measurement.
{"formula": "NbS2", "space_group": "P1", "property": "one free layer's structure and bands, and the energy to peel it off the crystal", "of": {"layer": "kind 2 of 3"}, "method": {"name": "r²SCAN+rVV10", "program": "dft", "known_error": "In our tests its exfoliation energies lay within the wide scatter of measurements for three crystals and 35% under the one measurement for a fourth, and of gapless layers only graphene has been compared, whose work function it put 0.3 eV too low."}, "notes": ["The layer's values leave out spin–orbit coupling.", "The crystal has layers of more than one kind, which stay unlike when they are free, so the energies and the spacing are their means.", "The shortest contact between the crystal's layers is S–S.", "The layer was relaxed with about 14 Å of vacuum between its images, keeping its symmetry, and wasn't tested for distortions or unstable vibrations. Its cell is converged to about 0.3% by its stress, with any steps made between relaxations in fixed cells.", "The space group and the ground state are the bulk crystal's, as are the sizes of the errors in the later notes, though their warnings about the method hold for the layer too.", "The remaining notes are on the crystal's structure and ground state.", "r²SCAN+rVV10 can give a metal moments that are too large, or that the real one lacks, and can choose the wrong order."], "caution": "Some of these results are doubtful; see the notes after them.", "structure": {"free_layer": {"layer_group_in_its_standard_setting": "p-3m1", "cell": {"a": 3.378, "b": 3.378, "gamma": 120.0}, "columns": ["element", "x", "y", "height_Å"], "atoms": [["Nb", 0.0, 0.0, 0.0], ["S", 0.3333, 0.6667, -1.527], ["S", 0.6667, 0.3333, 1.527]], "relaxed_in": "r²SCAN+rVV10"}, "bulk_crystal": {"cell": {"a": 3.362, "b": 3.36, "c": 18.369, "alpha": 84.68, "beta": 89.92, "gamma": 60.01}, "sites": [["Nb", "1a", 0, 0, 0], ["Nb", "1a", 0.2126, 0.5554, 0.6661], ["Nb", "1a", 0.446, 0.1077, 0.332], ["S", "1a", 0.519, -0.0554, 0.5823], ["S", "1a", 0.306, 0.3895, 0.9159], ["S", "1a", 0.9067, 0.1658, 0.7502], ["S", "1a", 1.0831, 0.8322, 0.2472], ["S", "1a", 1.1386, 0.7183, 0.417], ["S", "1a", 0.6937, 0.6108, 0.0839]], "relaxed_in": "r²SCAN+rVV10", "starting_structure": "a calculated one from the Materials Project"}}, "values": {"exfoliation_energy_meV_per_Å2": 22.7, "exfoliation_energy_meV_per_atom": 74, "exfoliation_energy_from_a_better_stacking_meV_per_Å2": 24.6, "layer_band_gap_eV": 0.0, "layer_states_at_fermi_level_per_eV_per_atom": 0.64, "layer_work_function_eV": 5.45, "layer_magnetic_order": "none", "layer_thickness_between_outermost_nuclei_Å": 3.05, "layer_strain_when_freed_percent": 0.5, "layer_spacing_in_the_crystal_Å": 6.09, "shortest_contact_between_layers_Å": 3.55}, "ground_state": {"method": "r²SCAN+rVV10", "program": "dft", "energy_above_hull_meV_per_atom": 32, "magnetic_order": "antiferromagnetic"}, "notes_on_the_results": {"notes": ["Those differ slightly, which adds to the error of any difference between the runs, and can by itself fail a check.", "By an estimate from runs of rigid layers, the crystal would gain 1.9 meV/Å² by sliding its layers to another stacking.", "The crystal has moments, but this kind of layer has none when it's free.", "The remaining notes are on the crystal's structure and ground state.", "The crystal's relaxation moved far from the starting structure.", "The crystal's structure is within 0.1 Å of space group R3m.", "The crystal lies 32 meV per atom above another structure of this formula, one from the Materials Project in space group P6_3/mmc."]}, "run_times": {"this_property": ["r²SCAN+rVV10 single point, 23 runs (spin-polarised): from 21 s (12 atoms, 85 k-points, cell with vacuum) to 8.6 min (36 atoms, 340 k-points) on 16 vCPUs (AMD EPYC), summing to 2.1 h.", "r²SCAN+rVV10 single point, 3 runs (cell with vacuum): from 7 s (3 atoms, 256 k-points) to 22 s (12 atoms, 27 k-points, spin-polarised) on 4 vCPUs (AMD EPYC), summing to 36 s.", "r²SCAN+rVV10 relaxation in a fixed cell, 12 runs (12 atoms, 85 k-points, cell with vacuum): from 10 s (4 steps) to 23 s (spin-polarised, 5 steps) on 16 vCPUs (AMD EPYC), summing to 3.1 min.", "r²SCAN+rVV10 single point with band energies, 2 runs (3 atoms, 256 k-points, bands at 168 k-points, cell with vacuum): 11 s each on 4 vCPUs (AMD EPYC).", "r²SCAN+rVV10 single point with band energies, 2 runs (12 atoms, 27 k-points, spin-polarised, cell with vacuum): 22 s (bands at 32 k-points) and 23 s (bands at 63 k-points) on 16 vCPUs (AMD EPYC).", "HSE06 single point with band energies, 3 runs (10 k-points, spin-polarised): from 28 s (12 atoms, bands at 4 k-points, cell with vacuum) to 3.9 min (36 atoms, bands at 8 k-points) on 32 vCPUs (AMD EPYC), summing to 5.3 min.", "PBEsol+U single point, 7 runs (6 k-points, spin-polarised): from 8 s (12 atoms, cell with vacuum) to 42 s (36 atoms) on 4 vCPUs (AMD EPYC), summing to 3.7 min.", "HSE06 single point (12 atoms, 10 k-points, spin-polarised, cell with vacuum): 17 s on 32 vCPUs (AMD EPYC).", "HSE06 single point with band energies (36 atoms, 10 k-points, bands at 8 k-points, spin-polarised): 27 min on 32 vCPUs (AMD EPYC).", "PBEsol+U search for the lowest filling of the orbitals (36 atoms, 6 k-points, spin-polarised, light settings): 4.3 min on 4 vCPUs (AMD EPYC).", "Together these used 53 vCPU-hours."]}}